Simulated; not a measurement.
{"formula": "CaLaMgAg", "space_group": "P4mm", "property": "Bader charges", "method": {"name": "r²SCAN, with Bader's analysis of the density", "program": "our DFT code", "known_error": "In our tests on over 100 crystals, our DFT code's and VASP's mean charges of an element differed by 0.01 e in the median, and by about 0.3 e at most, in perchlorates, where our DFT code's match a calculation with all the electrons."}, "notes": ["A Bader charge is not an oxidation state: in a salt it's usually smaller, and in an alloy it also counts how the atoms share the space.", "Our own script averages the atoms' charges, and gives any maximum of the density on a bond between two like atoms of a non-metal or metalloid to those atoms.", "Electrons between the atoms, as in an electride, count as an atom's unless the density has a maximum there."], "caution": "The crystal's structure or ground state is in some doubt; see the notes after the results.", "structure": {"cell": {"a": 3.822, "c": 7.874}, "sites": [["Ca", "1a", 0, 0, 0], ["La", "1a", 0, 0, 0.463], ["Mg", "1b", 0.5, 0.5, 0.7342], ["Ag", "1b", 0.5, 0.5, 0.224]], "relaxed_in": "r²SCAN", "starting_structure": "a calculated one from the Alexandria database"}, "values": {"mean_charges_e": {"Ca": 1.27, "La": 0.93, "Mg": -0.7, "Ag": -1.5}, "mean_basin_volumes_Å3": {"Ca": 16.7, "La": 29.1, "Mg": 33.6, "Ag": 35.5}}, "ground_state": {"method": "r²SCAN", "program": "our DFT code", "energy_above_hull_meV_per_atom": 38, "magnetic_order": "ferromagnetic", "kind_of_order_is_decided_in_this_method": false}, "notes_on_the_results": {"notes": ["The remaining notes are on the crystal's structure and ground state.", "The magnetic order is undecided, since a rougher run with opposed spins, which are slight within the atomic spheres, ended near or below parallel spins and wasn't followed up. DFT often gives a metal weak moments that the real one lacks, so this one's may not be real."]}, "run_times": {"this_property": ["Our DFT code, r²SCAN single point with Bader charges (4 atoms, 1,728 k-points, spin-polarised): 62 s on 4 vCPUs (AMD EPYC)."]}}